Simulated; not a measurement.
{"property": "adsorption energy beyond DFT", "adsorbate": "SiH2Cl2", "adsorbate_name": "dichlorosilane", "adsorbate_formula": "H2Cl2Si", "surface": "bare cubic TaN(100), distorted", "series": ["Adsorption of the chlorosilanes on bare cubic TaN(100), distorted, changing the number of Cl", "Adsorption of the disubstituted silanes, SiH2X2, on bare cubic TaN(100), distorted, changing the group X", "Adsorption of SiH2Cl2 on the bare (100) faces of cubic nitrides and carbides, changing the compound"], "definition": "The energy of the slab with one adsorbate, less those of the relaxed clean slab and the free adsorbate, so that a negative one means binding. It has no zero-point, thermal or spin–orbit term.", "slab": "The slab was cut from the bulk crystal, with 3 atomic layers. The lowest is held at the bulk's places. The best arrangements from annealing with the learned potential PET-MAD-S were at most 0.01 eV lower in DFT. Its cell has 48 Ta and 48 N, and one adsorbate on one side, which is 0.65 per nm².", "structures": "A value beyond DFT is from single points on r²SCAN+rVV10's lattice and structures, and not at its own minimum. The structure with the adsorbate is the lowest found in which it stays whole, from poses that learned potentials proposed. 2 of its Cl are each bonded to 1 Ta of the surface; its Si is bonded to 1 N of the surface.", "methods": {"RPA": "Exact exchange and the RPA's correlation on PBEsol's orbitals, with PAW, cutoffs of 570 eV for the orbitals and 200 eV for the response, and the DFT code's own corrections for that cutoff and for the mesh. It takes the whole slab, without spin, in a cell 20 Å high, with a shifted 2×2 mesh, and the free adsorbate in a box. The slab has Fermi–Dirac smearing of 0.1 eV.", "the functionals": "Plane-wave PAW DFT, with a dipole correction and Gaussian smearing of 0.2 eV, extrapolated to none. r²SCAN+rVV10 relaxed the slabs at a cutoff of 570 eV with a Γ-centred 3×3 mesh. rev-vdW-DF2 and vdW-DF2 each relaxed the lowest structure and its references again, with no search of its own (so a looser form may be lower in it) and with the slab scaled to its own lattice, at 510 eV (570 for vdW-DF2). The free adsorbate is in a box, at Γ with 0.01 eV of smearing. The DFT code's cutoffs are the middle of a smooth edge, and its single points have its search for lower electronic states. The slab's runs have no spin."}, "known_errors": {"beyond DFT": "This sort of face and adsorbate is unchecked against measurements. In tests of convergence alone, a finer mesh or a higher response cutoff moved the RPA by 0.01 eV (1%) on average.", "the functionals": "Against 5 measured energies of small molecules on RuO₂, IrO₂ and TiN, r²SCAN+rVV10 failed our check. It missed them by 0.47 eV on average (41% of their mean), mostly binding too strongly. The other methods' errors in the energies were 31% in rev-vdW-DF2, 17% in vdW-DF2 and 36% in RPBE. None of those adsorbates had Cl or Si. Against the RPA on its own structures, on Cu, Ru, Mo and TiN, r²SCAN+rVV10 bound molecules more strongly by 0.42 eV on average (44%, in 38 cases), and atoms and radicals by 0.45 eV (12%, in 17). rev-vdW-DF2 did so by 21% and 13%. In 70 random cases, two searches that were at least as thorough as this one differed by over 0.05 eV in five (by up to 1.2 eV, or about 50%), and in a sixth only one of them found a minimum with the molecule whole. So a lower structure is missed in a few per cent or more. In 25 cases, 1.3 to 2 times the area moved the energy by 0.02 eV on average (1%), and 0.19 at most. On ten metallic faces two more held layers moved CO's and O's energies by 0.06 eV on average (2%), and by 0.13 at most. "}, "notes": ["Real cubic TaN has vacancies. This perfect, thin slab distorts, which lifts one top N in four and lowers the energy by about 0.17 eV for each top Ta. That pattern is this cell's, not a measured one, and an adsorbate can change it.", "The energies here count from a higher, metastable form.", "In r²SCAN+rVV10 the search also met a lower product of a reaction, so the whole adsorbate is at best metastable."], "doubts": ["Some of these results are doubtful; see the notes after them."], "adsorption_energy_eV": {"RPA": -2.22, "r²SCAN+rVV10": -2.57, "rev-vdW-DF2": -2.22, "vdW-DF2": -1.91}, "agreement": "All the methods agree on the sign.", "structure": {"about": "In Å, from the slab's nearest atom, with z along the outward normal.", "cell_ang": [[12.409, 0.0, 0.0], [0.0, 12.409, 0.0], [0.0, 0.0, 26.0]], "adsorbate": ["Si -0.01 -0.01 1.75", "H 0.84 0.91 2.53", "H -0.90 -0.95 2.45", "Cl 1.72 -1.61 1.65", "Cl -1.73 1.62 1.63"], "nearest_atoms_of_the_slab": ["N 0.00 0.00 0.00", "Ta -1.46 1.46 -0.92", "Ta 1.44 -1.47 -0.90", "N -3.10 3.08 -0.93", "N 3.10 -3.13 -0.92", "N 0.04 3.10 -0.71", "N 0.00 -3.14 -0.74", "N 3.11 -0.01 -0.91", "N -3.16 -0.04 -0.88", "Ta 1.42 1.43 -1.00", "Ta -1.43 -1.47 -1.01"]}, "notes_on_the_results": {"doubts": ["In the runs for the RPA, the DFT code warned of density in vacuum."]}, "run_times": ["the RPA on PBEsol's orbitals, in the DFT code, 2 runs (96 to 101 atoms): 361 to 545 s each on one H200.", "the RPA on PBEsol's orbitals, for the free adsorbate, in the DFT code (5 atoms): 23 s on one H200."]}